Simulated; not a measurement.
{"formula": "Rb2Y2NpS6", "space_group": "C2/m", "property": "relaxed structure and formation energy", "method": {"name": "r²SCAN+rVV10", "program": "dft", "known_error": "On compounds of Pa to Cm in our tests, with or without rVV10, it missed over 50 measured formation enthalpies by 0.07 to 0.08 eV per atom and 147 volumes by 2.2% on average."}, "notes": ["A learned potential took the relaxation's first steps, and DFT finished it. No distortion of lower symmetry was looked for, except any that an order of spins or orbitals brings, so the crystal may be unstable against one.", "The values with spin–orbit coupling rest on a further run, with no atom moved and the spins started along c. All the others leave it out. With Pa to Cm we haven't tested the coupling's effect on the formation energy against measurement, and it can differ much between functionals and between programs.", "The hull is built from a list of measured and predicted phases of these elements, in the same method. Most of those were relaxed by a learned potential and then loosely by DFT, which in a few left the potential's cell as it was.", "In our tests the cohesive energies of 22 transition metals missed by 0.4 eV per atom on average, and a compound carries its elements' errors in proportion.", "In our tests the cohesive energies of Th to Cm missed by up to 1 eV per atom.", "A label such as S1 counts that element's sites, in the structure's order.", "The formation energy is relative to bcc Rb, hcp Y (ferromagnetic in r²SCAN+rVV10, unlike the real metal; the moments lower that metal by about 40 meV per Y atom), α-Np and orthorhombic S₈.", "Our list of phases has no other structure of this formula, so none was compared.", "A partly filled 5f shell has several states in r²SCAN, and a calculation can end in one that is up to 0.1 eV per atom above the lowest, with another gap and another ranking of the magnetic orders.", "The moments on neptunium are the spins alone, without the orbital moment, which opposes the spin and is usually as large or larger. The real moments on neptunium, and their order, may be quite different, or they may vanish.", "Neptunium has no stable isotope, so this crystal is radioactive.", "With spin–orbit coupling a gap in r²SCAN+rVV10 is usually too narrow, so it needn't be nearer the real one than the gap without.", "r²SCAN+rVV10 can choose the wrong magnetic order, or give one to a crystal that really has none."], "structure": {"cell": {"a": 6.939, "b": 12.005, "c": 8.094, "beta": 106.87}, "sites": [["Rb", "4g", 0, 0.1689, 0], ["Y", "4h", 0, 0.3338, 0.5], ["Np", "2c", 0, 0, 0.5], ["S", "4i", 0.2634, 0, 0.3111], ["S", "8j", 0.2276, 0.1648, 0.6889]], "relaxed_in": "r²SCAN+rVV10", "before_relaxation": {"source": "a calculated one from the Alexandria database", "space_group": "C2/m", "cell": {"a": 6.99, "b": 12.083, "c": 8.213, "beta": 106.79}, "sites": [["Rb", "4g", 0, 0.169, 0], ["Y", "4h", 0, 0.3337, 0.5], ["Np", "2c", 0, 0, 0.5], ["S", "4i", 0.2626, 0, 0.3142], ["S", "8j", 0.2259, 0.1645, 0.686]]}}, "values": {"formation_energy_eV_per_atom": -2.091, "energy_above_hull_meV_per_atom": 3, "cohesive_energy_eV_per_atom": 5.16, "band_gap_eV": 1.52, "gap_is_direct": true, "least_direct_gap_eV": 1.52, "density_g_per_cm3": 4.0, "volume_Å3_per_atom": 29.33, "magnetic_order": "antiferromagnetic", "kind_of_order_is_decided_in_this_method": true, "net_moment_μB_per_formula_unit": 0.0, "formation_energy_with_spin_orbit_eV_per_atom": -2.088, "band_gap_with_spin_orbit_eV": 1.36, "dimensions_of_bonding": 3, "is_polar": false, "nearest_neighbours_Å": {"Np–S": 2.7, "Y–S": 2.75, "Rb–S": 3.34}, "neighbours": {"Rb": "6 S at 3.34 Å", "Y": "6 S at 2.75 Å [YS₆ octahedron, angles 85 to 95°]", "Np": "6 S (2 at 2.70 and 4 at 2.71 Å) [NpS₆ octahedron, angles 86 to 94°]", "S1": "1 Np at 2.70 Å, 2 Y at 2.75 Å and 2 Rb at 3.34 Å", "S2": "1 Np at 2.71 Å, 2 Y at 2.75 Å and 2 Rb at 3.34 Å"}, "shortest_distances_of_other_pairs_Å": {"Rb–Rb": 3.98, "Y–Y": 3.99}, "lowest_mixture_of_other_formulas": [{"formula": "RbYS2", "space_group": "R-3m", "share_of_atoms": 0.671, "formation_energy_eV_per_atom": -2.182, "structure_is_from": "the Materials Project"}, {"formula": "Np3S5", "space_group": "Pnma", "share_of_atoms": 0.168, "formation_energy_eV_per_atom": -2.07, "structure_is_from": "the Materials Project"}, {"formula": "RbNp2S6", "space_group": "Immm", "share_of_atoms": 0.126, "formation_energy_eV_per_atom": -1.56, "structure_is_from": "OQMD"}, {"formula": "Y2S3", "space_group": "Pnma", "share_of_atoms": 0.035, "formation_energy_eV_per_atom": -2.427, "structure_is_from": "the Materials Project"}], "energy_above_that_mixture_meV_per_atom": 3}, "notes_on_the_results": {"notes": ["Through its 6 S, Y shares edges with 3 Y and 3 Np. Through its 6 S, Np shares edges with 6 Y. That count leaves out Rb.", "The Y₂S₃ in the mixture lies 10 meV per atom below a measured form, which is in space group P2_1/m (COD 4030479).", "Its gap is called direct or indirect in the zone of the magnetic cell, which is twice as large as the crystal's primitive cell and folds its bands. r²SCAN puts the filled 5f levels of neptunium too high and the empty ones too low, so the real gap may be much wider than r²SCAN's."]}, "run_times": {"relaxation_and_ground_state": ["The learned potential PET-OMat, first guess at the structure, which DFT may not use (11 atoms): 13 s on 4 vCPUs (AMD EPYC).", "r²SCAN+rVV10 single point, 8 runs (11 atoms): from 15 s (3×3×3 k-mesh, light settings) to 3.2 min (3×3×3 k-mesh, spin-polarised, light settings) on 4 vCPUs, summing to 12 min.", "r²SCAN+rVV10 single point, 9 runs (spin-polarised): from 21 s (22 atoms, 12 k-points, light settings) to 7.3 min (44 atoms, 32 k-points) on 16 vCPUs, summing to 17 min.", "r²SCAN+rVV10 single point, 2 runs (44 atoms, 32 k-points, spin-polarised): 11 min each on 32 vCPUs (Intel Xeon).", "r²SCAN+rVV10 relaxation, 2 runs (spin-polarised): 1.7 min (11 atoms, 30 k-points, 6 steps) and 5.9 min (44 atoms, 12 k-points, 2 steps) on 16 vCPUs (Intel Xeon).", "r²SCAN+rVV10 relaxation (44 atoms, 12 k-points, spin-polarised, 2 steps): 8.5 min on 32 vCPUs (Intel Xeon).", "r²SCAN+rVV10 single point with band energies, 3 runs (22 atoms, spin-polarised): from 86 s (12 k-points, bands at 12 k-points) to 2.5 min (60 k-points, bands at 38 k-points) on 16 vCPUs, summing to 5.6 min.", "r²SCAN+rVV10+SOC single point with band energies, 2 runs (22 atoms, 12 k-points): 2.0 min (bands at 12 k-points) and 13 min (with a search for the band edges over many further k-points) on 16 vCPUs (AMD EPYC).", "Together these used 29 vCPU-hours."]}}